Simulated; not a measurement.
{"formula": "MgSc2S4", "space_group": "Fd-3m", "property": "self-trapping of a carrier as a small polaron", "of": {"carrier": "hole"}, "method": {"name": "r²SCAN supercell at one k-point, searched from several distortions in PBEsol, with the carrier's self-interaction avoided by taking its energy from an orbital of the distorted, neutral cell and its forces from a run with a twentieth of it, and corrected for the cell's size", "program": "VASP 6.6.1, with our DFT code for the permittivities, and pydefect 0.10.1 for the correction", "known_error": "In 34 cases in oxides and halides, of which only three were free holes, it agreed with measurement on whether a carrier traps itself."}, "notes": ["A starting distortion around a single atom was calculated for S, and for no other element.", "The remaining notes are on the crystal's structure and ground state.", "The gap in r²SCAN is typically 20 to 30% too narrow, by our tests."], "structure": {"origin_choice": 2, "cell": {"a": 10.663}, "sites": [["Mg", "8a", 0.125, 0.125, 0.125], ["Sc", "16d", 0.5, 0.5, 0.5], ["S", "32e", 0.2577, 0.2577, 0.2577]], "relaxed_in": "r²SCAN", "starting_structure": "a measured one from the Crystallography Open Database"}, "values": {"trapping_energy_eV": 0.0}, "ground_state": {"method": "r²SCAN", "program": "our DFT code", "energy_above_hull_meV_per_atom": 0, "magnetic_order": "none"}, "notes_on_the_results": {"notes": ["The supercell has 56 atoms, and its images lie 10.7 Å apart. In that cell, at one mean-value k-point, away from Γ, VASP relaxed three starting distortions with PBEsol, and then with r²SCAN the lowest that stayed localised and the likeliest that didn't. In r²SCAN, at that k-point, the undistorted cell's highest filled orbital is 93% on S and 6% on Sc, counting only what lies within spheres about the atoms.", "No self-trapped hole was found. Held on a pair of S that were 3.77 Å apart, it costs 0.20 eV more than a free hole at the valence-band top, and is on the verge of spreading out. So the trapping energy is given as 0. A large polaron, wider than the cell, isn't ruled out."]}, "run_times": {"this_property": ["Our DFT code, r²SCAN single point (14 atoms, 3×3×3 k-mesh): 5 s on 4 vCPUs (AMD EPYC).", "Our DFT code, r²SCAN DFPT Γ-point phonons, permittivity and Born charges with their ground state (14 atoms, 4×4×4 k-mesh, further k-points of its own for the field's response): 40 s on 16 vCPUs (AMD EPYC).", "pydefect, finite-size charge corrections, 5 runs: 3 s each on 4 vCPUs (AMD EPYC), summing to 15 s."]}}